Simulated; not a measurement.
{"formula": "Sc5Sn4", "space_group": "P6_3/mcm", "property": "relaxed structure and formation energy", "method": {"name": "r²SCAN", "program": "dft", "known_error": "On alloys and other crystals with few anions or none in our tests, it missed measured formation enthalpies by 0.05 eV per atom and volumes by 1.5% on average. Its competing phases and elements may have used any of our builds. Put on one zero, their energies agreed within 0.13 meV per atom in nine of ten, but about one magnetic run in fifty ended in another state."}, "notes": ["A learned potential took the relaxation's first steps, and DFT finished it. No distortion of lower symmetry was looked for, except any that an order of spins or orbitals brings, so the crystal may be unstable against one.", "The values with spin–orbit coupling rest on a further run, with no atom moved and the spins started along c. All the others leave it out.", "The hull is built from a list of measured and predicted phases of these elements, in the same method. Most of those were relaxed by a learned potential and then loosely by DFT, which in a few left the potential's cell as it was.", "In our tests the cohesive energies of 22 transition metals missed by 0.4 eV per atom on average, and a compound carries its elements' errors in proportion.", "The states at the Fermi level are averaged over about 0.1 eV.", "A label such as Sc1 counts that element's sites, in the structure's order.", "The formation energy is relative to hcp Sc (ferromagnetic in r²SCAN, unlike the real metal; the moments lower that metal by about 40 meV per Sc atom) and grey Sn.", "r²SCAN puts grey tin, the reference for Sn, about 0.1 eV per atom too far below white tin, the metal (against the real difference in Mehl et al., arXiv:2010.07168). So a metal's formation energy can be about 0.1 eV too high for each Sn atom, as our fit to measured intermetallics also finds, with a wide scatter. That changes its energy above the hull only where elemental Sn is a competing phase."], "caution": "Some of these results are doubtful; see the notes after them.", "structure": {"cell": {"a": 8.816, "c": 6.163}, "sites": [["Sc", "4d", "1/3", "2/3", 0], ["Sc", "6g", 0.2715, 0, 0.25], ["Sn", "2b", 0, 0, 0], ["Sn", "6g", 0.6106, 0, 0.25]], "relaxed_in": "r²SCAN", "before_relaxation": {"source": "a calculated one from the Open Quantum Materials Database", "space_group": "P6_3/mcm", "cell": {"a": 8.809, "c": 6.169}, "sites": [["Sc", "4d", "1/3", "2/3", 0], ["Sc", "6g", 0.2733, 0, 0.25], ["Sn", "2b", 0, 0, 0], ["Sn", "6g", 0.6119, 0, 0.25]]}}, "values": {"formation_energy_eV_per_atom": -0.69, "energy_above_hull_meV_per_atom": 42, "cohesive_energy_eV_per_atom": 4.38, "band_gap_eV": 0.0, "states_at_fermi_level_per_eV_per_atom": 0.66, "unenhanced_sommerfeld_coefficient_mJ_per_K2_per_mol_of_atoms": 1.54, "density_g_per_cm3": 5.6, "volume_Å3_per_atom": 23.05, "magnetic_order": "antiferromagnetic", "kind_of_order_is_decided_in_this_method": true, "net_moment_μB_per_formula_unit": 0.0, "formation_energy_with_spin_orbit_eV_per_atom": -0.692, "band_gap_with_spin_orbit_eV": 0.0, "states_at_fermi_level_with_spin_orbit_per_eV_per_atom": 0.66, "dimensions_of_bonding": 3, "is_polar": false, "nearest_neighbours_Å": {"Sc–Sn": 2.85, "Sc–Sc": 3.08}, "neighbours": {"Sc1": "8 Sc (2 at 3.08 and 6 at 3.59 Å) and 6 Sn at 3.13 Å", "Sc2": "7 Sn at 2.85 to 3.25 Å and 4 Sc at 3.59 Å", "Sn1": "6 Sc at 2.85 Å and 2 Sn at 3.08 Å", "Sn2": "9 Sc at 2.99 to 3.25 Å"}, "lowest_mixture_of_other_formulas": [{"formula": "Sc6Sn5", "space_group": "Ibam", "share_of_atoms": 0.873, "formation_energy_eV_per_atom": -0.729, "structure_is_from": "the Materials Project"}, {"formula": "Sc5Sn3", "space_group": "P6_3/mcm", "share_of_atoms": 0.127, "formation_energy_eV_per_atom": -0.753, "structure_is_from": "the Materials Project"}], "energy_above_that_mixture_meV_per_atom": 42}, "notes_on_the_results": {"notes": ["Another structure of this formula, one built by analogy with a form of Y₅Sn₄, in space group Pnma, lies 39 meV per atom below the crystal. That structure has a formation energy of −0.729 eV per atom and 23.7 Å³ per atom, and is listed with 36 atoms in its primitive cell. On its own mesh of k-points, that structure's gap is zero in r²SCAN.", "DFT often gives a metal weak moments that the real one lacks, so this one's may not be real."]}, "run_times": {"relaxation_and_ground_state": ["The learned potential PET-MAD, first guess at the structure, which DFT may not use (18 atoms): 8 s on 4 vCPUs (AMD EPYC).", "r²SCAN single point, 5 runs (18 atoms): from 13 s (96 k-points, light settings) to 2.7 min (96 k-points, spin-polarised, light settings) on 4 vCPUs (Intel Xeon), summing to 5.1 min.", "r²SCAN single point, 12 runs (spin-polarised): from 27 s (18 atoms, 96 k-points, light settings) to 3.4 min (36 atoms, 48 k-points, light settings) on 16 vCPUs, summing to 19 min.", "r²SCAN relaxation (18 atoms, 150 k-points, spin-polarised, 5 steps): 48 s on 16 vCPUs (Intel Xeon).", "r²SCAN single point with band energies (18 atoms, 288 k-points, bands at 78 k-points, spin-polarised): 97 s on 16 vCPUs (Intel Xeon).", "r²SCAN single point with density of states (18 atoms, 80 k-points, 640-point k-mesh for the density of states, spin-polarised): 46 s on 16 vCPUs (Intel Xeon).", "r²SCAN+SOC single point with density of states (18 atoms, 80 k-points, 640-point k-mesh for the density of states): 2.8 min on 16 vCPUs (Intel Xeon).", "Together these used 6.9 vCPU-hours."]}}